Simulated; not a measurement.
{"formula": "TaCoRhGa", "space_group": "F-43m", "property": "magnetocrystalline anisotropy and orbital moments", "method": {"name": "r²SCAN with spin–orbit coupling, by second variation with a local stand-in for r²SCAN's exchange–correlation kernel in the spins' response", "program": "dft", "known_error": "On 20 ferromagnetic metals in our tests, given their measured structures and orders, it had the measured easy direction for 15 and the anisotropy constant within a factor of two for 10, but another order can reverse its sign."}, "notes": ["These values belong to the calculated collinear order, which may well not be the real one, and another order would have others.", "The finest k-mesh has 19,683 points, with 44 empty bands and a smearing of 0.1 eV.", "By its cubic symmetry the crystal has no anisotropy of second order.", "The remaining notes are on the crystal's structure and ground state.", "r²SCAN puts the magnetic metals Cr, Fe and Co too low in energy beside many of their compounds, so one that has been made can seem unstable, most of all where that element is among its competing phases.", "r²SCAN can give a metal moments that are too large, or that the real one lacks, and can choose the wrong order."], "caution": "Some of these results are doubtful; see the notes after them.", "values": {"anisotropy_constant_MJ_per_m3": null}, "structure": {"cell": {"a": 6.089}, "sites": [["Ta", "4a", 0, 0, 0], ["Co", "4c", 0.25, 0.25, 0.25], ["Rh", "4d", 0.75, 0.75, 0.75], ["Ga", "4b", 0.5, 0.5, 0.5]], "relaxed_in": "r²SCAN", "starting_structure": "a calculated one from the Alexandria database"}, "ground_state": {"method": "r²SCAN", "program": "dft", "energy_above_hull_meV_per_atom": 38, "magnetic_order": "ferromagnetic"}, "notes_on_the_results": {"notes": ["The cell in which it was calculated lacks the crystal's cubic symmetry, so the constant below is only that cell's error, and isn't given as a value.", "Spin–orbit coupling is added to the collinear state by second variation. In r²SCAN the spin moments within atomic spheres are Ta 0.06, Co 1.64, Rh 0.33 μB. The net spin moment gives μ₀M = 0.41 T. The magnetic atoms are taken to be those of Co.", "The spins come out lying in the plane at right angles to c. Along c they cost 0.0002 meV per magnetic atom more, so K = −0.0006 MJ/m³, to within about 0.0259 from the k-points and their smearing. K is too near its error, so which direction is easier isn't settled.", "In meV per magnetic atom, the energy along a less that along c is made of −0.0002 from spin–orbit coupling in second variation and +0.0000 from the dipolar fields of every atom's moment (without a sample's shape). Half the change in each element's spin–orbit energy is Ta −0.0001, Co −0.0001, Rh +0.0000, Ga +0.0000. That splits what two elements cause together equally between them, and would add up to the first part if second order were exact.", "Orbital moments within atomic spheres, in second variation, with the spins along c and then along a, and positive where parallel to the atom's spin: Ta −0.015 and −0.015; Co 0.070 and 0.070; Rh 0.015 and 0.015 μB.", "The anisotropy field 2|K|/M would be 0.0038 T, but no field, magnetic hardness or energy product is given as a value, since K's sign isn't settled.", "The DFT code's own check of how the spins respond is poor here, so second variation may be far off a self-consistent result.", "The remaining notes are on the crystal's structure and ground state.", "The crystal's relaxation moved far from the starting structure.", "The crystal's relaxation began in space group I-4m2 with 4 atoms in the primitive cell, and ended within 0.03 Å of the higher symmetry of space group F-43m.", "The gap depends on the magnetic order: on the k-points of the final runs in r²SCAN, an order with opposed spins at +16.5 meV per Co has a gap of about 0.3 eV, where the given order has none."]}, "run_times": {"this_property": ["r²SCAN single point with force-theorem magnetic anisotropy (4 atoms, 9×9×9 k-mesh, spin-polarised): 58 s on 4 vCPUs (AMD EPYC).", "r²SCAN single point with force-theorem magnetic anisotropy, 2 runs (4 atoms, 9×9×9 k-mesh, spin-polarised): 50 s (18×18×18 k-mesh for the non-self-consistent bands) and 2.4 min (27×27×27 k-mesh for the non-self-consistent bands) on 16 vCPUs (AMD EPYC).", "pymatgen, Ewald sums of magnetic dipoles: 1 s on 4 vCPUs (Intel Xeon).", "Together these used 56 vCPU-minutes."]}}